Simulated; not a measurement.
{"subject": "Diffusion of one Ta adatom on monolayer h-BN under 1.5% of biaxial tension", "series": ["Adatoms on monolayer h-BN under 1.5% of biaxial tension, in which the adatom changes", "Ta adatoms on monolayer h-BN, under strain, in which the biaxial strain changes"], "substrate": "The cell has B₂₅N₂₅ and one adatom, in 12.68 × 12.68 Å at 60°, and is 15.5 Å high. The sheet is free-standing, with no atom held, and its unstrained r²SCAN+rVV10 lattice constant is 2.499 Å. The clean slab was relaxed in each semilocal method, also from one random shake, which found nothing lower by over 0.02 eV.", "method": {"r²SCAN+rVV10": "Plane-wave PAW in the DFT code, with a cutoff of 510 eV (the middle of a smooth one), 2 × 2 k-points centred on Γ, Gaussian smearing of 0.01 eV extrapolated to zero, and a dipole correction. Spin is collinear, with a free moment. Each site and saddle is converged to 0.03 eV/Å on DFT's own forces, and each saddle's DFT curvature along its path is negative or nearly zero, unless a doubt says otherwise. Forces had an SCF tolerance of 1e-6 eV an atom, which is looser than the default. Each energy had the default, and the program's search for lower electronic states.", "rev-vdW-DF2": "Converged in the same way at its own lattice constant (+0.4%), with a cutoff of 510 eV. It had a search of its own, from r²SCAN+rVV10's paths. Its search took in a site that another search had found, and that proved lower in this method.", "PBEsol": "Converged in the same way at its own lattice constant (+0.2%), with a cutoff of 510 eV. r²SCAN+rVV10's points didn't give its barriers, so it had a search of its own, from those paths.", "HSE06+D3(BJ)": "Single points on r²SCAN+rVV10's structures, at 510 eV, with the search for lower electronic states. D3 has its published weights, under which its coefficients can jump along a path, so the barriers are HSE06's without it. Only each route's highest saddle was repeated.", "search": "The learned potential PET-MAD-S v1.6.0 and then PET-OMat-S v1.0.0, corrected to this case's 101 r²SCAN+rVV10 points, proposed the structures. From 6 unlike places it found 2 sites and traced 1 path between sites. Exchange with the surface's atoms isn't covered. Every energy here is DFT's, but which sites a saddle joins, and the stability of each point in other directions, rest on that corrected potential.", "left_out": "The energies have no zero-point or thermal part, and no spin–orbit coupling. The cell is neutral, and the surface has no defects but those named."}, "known_errors": ["Against 87 measured barriers on flat faces, mostly of metals, r²SCAN+rVV10's median error is 26% (0.08 eV), more often too high than too low, which misses our mark of 20%. Between cases that share an adatom or a substrate and differ by over 0.1 eV, it has the right order in 169 of 186 pairs, with a mean error of 47% of the mean difference. The measurements have errors too, and those of different laboratories sometimes differ severalfold. Only 9 of them aren't on metals (Ge(001), Si(001), TiO2(110), graphene), and there the median error is 31% (0.09 eV), or 26% in PBEsol.", "Against 26 measured adsorption energies of metal atoms, nearly all on metals, r²SCAN+rVV10's median error is 26% (0.53 eV; always guessing the measured median gives 15%), and it binds too strongly in 21. That misses our mark of 10%.", "A harder search from other starts, begun on another potential, was made for 10 random cases of this sort. It changed 1 of 8 barriers by over 0.03 eV (+0.03 eV), and 1 more had a value in only one of the searches. Rearranged structures are only met by chance, and it met one over 0.1 eV below the usual search's lowest in none of those cases. In one its lowest site was 0.4 eV (15%) higher.", "In 5 random cases on sheets, a wider cell changed barriers by a mean of 0.01 eV (2% of their mean size) and at most 0.02 eV, and adsorption energies by a mean of 0.03 eV (1% of their mean size) and at most 0.08 eV. In 1 case the larger cell gave no barrier."], "meanings": "An adsorption energy is from the clean slab and the free atom, and is negative where the atom binds. A barrier for hopping is the highest saddle on the lowest route that was found from the adatom's lowest site to a copy of it, less that site's energy. A structure counts as rearranged, and not as a site, if an atom of the slab has left its place, or if the adatom lies over 2 Å below where it would touch the slab from above (by covalent radii).", "doubts": ["Some of these results are doubtful; see the notes after them."], "energies_eV": {"barrier for hopping, in the easiest direction": {"r²SCAN+rVV10": 0.18, "rev-vdW-DF2": 0.131, "PBEsol": 0.339, "HSE06": 0.209}, "adsorption energy": {"r²SCAN+rVV10": -0.884, "rev-vdW-DF2": -0.793, "PBEsol": -1.26, "HSE06+D3(BJ)": -0.706}}, "agreement_between_methods": ["The barrier for hopping spans 0.208 eV among these 4 methods, or 97% of their mean size.", "The adsorption energy spans 0.554 eV among these 4 methods, or 61% of their mean size.", "They agree on the sign of each energy that more than one of them gives."], "rates_per_second": {"about": "At 25, 100, 250 and 400 °C, for crossing one copy of that saddle from the site that its barrier counts from, by transition-state theory with no tunnelling or recrossing. Every method takes r²SCAN+rVV10's prefactors, which treat the adatom alone, on a held slab, as a quantum harmonic oscillator. The prefactors haven't been checked against measurements, and an error of 0.1 eV in a barrier changes a rate 49-fold at 25 °C and 5.6-fold at 400 °C.", "hopping, in the easiest direction": {"prefactor": "4.4e11, 4.4e11, 4.4e11, 4.4e11 (from vibrations of 0.7, 0.7 and 3.3 THz at the site, and 1.3 and 2.7 THz across the saddle)", "note": "The barrier is under 3 kT from 250 °C in rev-vdW-DF2. The motion is then no longer by separate hops, and the rate is only a scale.", "r²SCAN+rVV10": "4.0e8, 1.6e9, 8.2e9, 2.0e10", "rev-vdW-DF2": "2.7e9, 7.5e9, 2.4e10, 4.6e10", "PBEsol": "8.3e5, 1.2e7, 2.4e8, 1.3e9", "HSE06": "1.3e8, 6.7e8, 4.3e9, 1.2e10", "fastest_over_slowest": "3.3e3, 6.4e2, 1.0e2, 36"}}, "routes_in_r²SCAN+rVV10": {"barrier for hopping, in the easiest direction": "Routes of this height span the whole plane. On the corrected potential one of them has 2 moves, of 1.5 and 1.5 Å, and advances by (1.3, 2.2) Å."}, "sites_and_saddles_in_r²SCAN+rVV10": {"lowest site": {"place": "the site above N", "nearest_neighbours_A": "1 N at 2.28, 3 B at 2.68", "height_over_the_clean_slab's_outermost_atom_A": 2.28, "most_displaced_atom_of_the_slab": "B, by 0.05 Å", "adatom's_Bader_charge_e": 0.31, "adatom's_Hirshfeld_moment_muB": 4.14, "cell's_moment_muB": 5.0, "highest_filled_and_lowest_empty_level_at_the_sampled_k_points_from_the_vacuum_eV": {"r²SCAN+rVV10": [-3.42, -2.16], "HSE06+D3(BJ)": [-3.85, -2.07]}, "atoms_around_the_adatom_A": "Ta 0.00 0.00 0.00; N 0.00 0.00 -2.28; B 1.29 -0.74 -2.23; B -1.29 -0.74 -2.23; B 0.00 1.49 -2.23; N -1.27 -2.21 -2.28; N 1.27 -2.21 -2.28; N 2.55 0.00 -2.28; N -2.55 0.00 -2.28; N -1.28 2.20 -2.28; N 1.28 2.20 -2.28; B 0.00 -2.94 -2.28; B 2.54 1.47 -2.28; B -2.54 1.47 -2.28"}, "saddle of the hop": {"energy_over_the_lowest_site_eV": 0.18, "place": "0.5 Å from a hexagon's centre", "nearest_neighbours_A": "1 N at 2.35, 1 B at 2.42, 1 B at 2.56, 1 N at 2.74", "height_over_the_clean_slab's_outermost_atom_A": 2.17, "most_displaced_atom_of_the_slab": "B, by 0.12 Å", "adatom's_Bader_charge_e": 0.32, "adatom's_Hirshfeld_moment_muB": 2.44, "cell's_moment_muB": 3.0, "highest_filled_and_lowest_empty_level_at_the_sampled_k_points_from_the_vacuum_eV": {"r²SCAN+rVV10": [-4.09, -2.67], "HSE06+D3(BJ)": [-3.8, -2.2]}, "adatom's_rough_share_of_the_motion_along_the_path": 0.71, "atoms_around_the_adatom_A": "Ta 0.00 0.00 0.00; N -0.06 0.99 -2.13; B 1.26 0.27 -2.05; B -1.34 0.26 -2.17; N 1.22 -1.21 -2.14; N -1.32 -1.21 -2.19; B -0.05 -1.95 -2.17; B -0.05 2.48 -2.13; N 2.51 1.01 -2.19; N -2.60 1.00 -2.20; B 2.50 -1.94 -2.15; B -2.59 -1.94 -2.17; N 1.22 3.19 -2.15; N -0.05 -3.41 -2.18; N -1.32 3.19 -2.15; B 2.50 2.46 -2.18; B -2.59 2.46 -2.17"}, "other site 1": {"energy_over_the_lowest_site_eV": 0.017, "place": "a hexagon's centre", "nearest_neighbours_A": "1 B at 2.23, 2 N at 2.40, 1 N at 2.43, 1 B at 2.49, 1 B at 2.50", "height_over_the_clean_slab's_outermost_atom_A": 1.94, "most_displaced_atom_of_the_slab": "B, by 0.25 Å", "adatom's_Bader_charge_e": 0.52, "adatom's_Hirshfeld_moment_muB": 2.52, "cell's_moment_muB": 3.0, "highest_filled_and_lowest_empty_level_at_the_sampled_k_points_from_the_vacuum_eV": {"r²SCAN+rVV10": [-4.09, -2.68]}, "atoms_around_the_adatom_A": "Ta 0.00 0.00 0.00; B 1.27 0.74 -1.68; N 1.22 -0.77 -1.92; N -0.06 1.45 -1.92; N -1.31 -0.75 -1.90; B -0.03 -1.51 -1.98; B -1.33 0.74 -1.97; N 2.53 1.47 -1.89; B 2.51 -1.49 -1.92; B -0.05 2.93 -1.91; B -2.59 -1.49 -1.90; N -0.04 -2.97 -2.00; N -2.60 1.46 -1.99"}}, "in_the_other_searches": {"rev-vdW-DF2": {"lowest site": {"place": "a hexagon's centre", "nearest_neighbours_A": "1 B at 2.25, 2 N at 2.41, 1 N at 2.42, 2 B at 2.49", "size_of_the_adatom's_moment_muB": 2.46}, "saddle of the easiest hop": {"place": "0.5 Å from a hexagon's centre", "nearest_neighbours_A": "1 N at 2.35, 1 B at 2.49, 1 B at 2.56, 1 N at 2.71, 1 N at 2.89, 1 B at 2.92", "size_of_the_adatom's_moment_muB": 2.42}}, "PBEsol": {"lowest site": {"place": "a hexagon's centre", "nearest_neighbours_A": "1 B at 2.22, 1 N at 2.35, 2 N at 2.36, 2 B at 2.43", "size_of_the_adatom's_moment_muB": 2.42}, "saddle of the easiest hop": {"place": "0.7 Å from the site above N", "nearest_neighbours_A": "1 N at 2.24, 1 B at 2.40, 1 B at 2.54", "size_of_the_adatom's_moment_muB": 2.37}}}, "clean_surface": {"band_edges_on_a_Γ_centred_3x3_mesh_from_the_vacuum_eV": {"r²SCAN+rVV10": [-6.1, -0.86], "HSE06+D3(BJ)": [-6.63, -0.92]}, "the_same_at_the_k_points_of_the_adatom's_runs,_which_can_miss_the_edges": {"r²SCAN+rVV10": [-6.28, -0.86], "HSE06+D3(BJ)": [-6.82, -0.92]}}, "free_atom": {"moment_muB": {"r²SCAN+rVV10": 3.0, "rev-vdW-DF2": 3.0, "PBEsol": 3.0, "HSE06+D3(BJ)": 3.0}}, "notes_on_the_results": {"doubts": ["The search in r²SCAN+rVV10 ended with a site or path that DFT hadn't converged and that might change a barrier.", "For the lowest site, the program warned in r²SCAN+rVV10 that it couldn't confirm the electronic state as the lowest.", "In r²SCAN+rVV10 the spin differs between a site and its saddle. The barrier assumes that it changes freely, and a crossing of the two states elsewhere on the path could lie higher.", "The methods give the adatom unlike spins at its lowest site, with 4.1 μB in r²SCAN+rVV10, 2.5 μB in rev-vdW-DF2, 2.4 μB in PBEsol and 4.1 μB in HSE06+D3(BJ)."]}, "run_times": ["r²SCAN+rVV10 scan of a sheet's lattice constant in the DFT code (2 atoms): 7 s on 8 vCPUs (AMD EPYC).", "r²SCAN+rVV10 relaxation of a clean slab (50 atoms): 41 s on 16 vCPUs (AMD EPYC).", "search for sites and paths on the learned potential PET-MAD-S v1.6.0 (51 atoms): 69 s on 8 vCPUs (Intel Xeon).", "r²SCAN+rVV10 single points that steer the search in the DFT code, 5 runs (51 atoms): 14 to 20 s each on one H100.", "search for sites and paths on the learned potential PET-OMat-S v1.0.0, corrected to the DFT points so far, 20 runs (51 atoms): 89 to 1,589 s each on 8 vCPUs (AMD EPYC, Intel Xeon).", "r²SCAN+rVV10 points that settle a minimum, and its search for lower states, in the DFT code, 3 runs (51 atoms): 47 to 113 s each on one H100.", "r²SCAN+rVV10 points that settle a saddle, and its search for lower states, in the DFT code, 7 runs (51 atoms): 41 to 232 s each on one H100.", "r²SCAN+rVV10 single point of a clean slab, with the search for lower states, in the DFT code (50 atoms): 85 s on 16 vCPUs (Intel Xeon).", "r²SCAN+rVV10 states of a free atom in the DFT code (1 atoms): 64 s on 8 vCPUs (AMD EPYC).", "r²SCAN+rVV10 single point of a clean slab, for its band edges, in the DFT code (50 atoms): 13 s on one H100.", "r²SCAN+rVV10 single points for the adatom's vibrations in the DFT code, 2 runs (51 atoms): 17 to 23 s each on one H100.", "rev-vdW-DF2 scan of a sheet's lattice constant in the DFT code (2 atoms): 8 s on 8 vCPUs (AMD EPYC).", "rev-vdW-DF2 relaxation of a clean slab, 2 runs (50 atoms): 16 to 57 s each on 16 vCPUs (AMD EPYC 9755, Intel Xeon 6975P-C).", "rev-vdW-DF2 single point of a clean slab, with the search for lower states, in the DFT code (50 atoms): 41 s on 16 vCPUs (Intel Xeon).", "rev-vdW-DF2 states of a free atom in the DFT code (1 atoms): 44 s on 8 vCPUs (AMD EPYC).", "rev-vdW-DF2 points that settle a minimum, and its search for lower states, in the DFT code, 3 runs (51 atoms): 52 to 88 s each on one H100.", "rev-vdW-DF2 points that settle a saddle, and its search for lower states, in the DFT code (51 atoms): 145 s on one H100.", "PBEsol scan of a sheet's lattice constant in the DFT code (2 atoms): 7 s on 8 vCPUs (AMD EPYC).", "PBEsol relaxation of a clean slab, 2 runs (50 atoms): 7 to 58 s each on 16 vCPUs (AMD EPYC 9755).", "PBEsol single point of a clean slab, with the search for lower states, in the DFT code (50 atoms): 41 s on 16 vCPUs (Intel Xeon).", "PBEsol states of a free atom in the DFT code (1 atoms): 22 s on 8 vCPUs (AMD EPYC).", "PBEsol points that settle a minimum, and its search for lower states, in the DFT code, 12 runs (51 atoms): 30 to 180 s each on one H100.", "PBEsol points that settle a saddle, and its search for lower states, in the DFT code, 4 runs (51 atoms): 56 to 74 s each on one H100.", "PBEsol single points that steer the search in the DFT code, 2 runs (51 atoms): 9 to 10 s each on one H100.", "search for sites and paths on the learned potential PET-OMat-S v1.0.0, corrected to the DFT points so far, 2 runs (51 atoms): 484 to 798 s each on 16 vCPUs (AMD EPYC).", "HSE06+D3(BJ) single point of a clean slab, with the search for lower states, in the DFT code (50 atoms): 25 s on one H100.", "HSE06+D3(BJ) states of a free atom in the DFT code (1 atoms): 63 s on 8 vCPUs (AMD EPYC).", "HSE06+D3(BJ) single point of a clean slab, for its band edges, in the DFT code (50 atoms): 9 s on one H100.", "HSE06+D3(BJ) single points, with the search for lower states, in the DFT code (51 atoms): 51 s on one H100.", "rev-vdW-DF2 single points that steer the search in the DFT code (51 atoms): 19 s on one H100."]}